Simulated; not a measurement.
{"formula": "CaSn(AsO4)2", "space_group": "C2/m", "property": "surface energy and band edges", "of": {"face": "(1 1 -1)", "termination": "O, with half a plane of Ca at 0.09 Å and O at 1.20 Å beneath it as cut"}, "method": {"name": "r²SCAN on a slab", "program": "dft"}, "notes": ["The cut isn't flat, but goes round some atoms.", "The cut breaks 7.2 Ca–O (2.33 to 2.47 Å) and 4.8 Sn–O (2.08 Å) bonds per nm², for the two new faces together.", "The slab is bare and stoichiometric. A learned potential (PET-OMat) chose its cut and starting positions, from which r²SCAN relaxed it, with its middle held.", "The values leave out spin–orbit coupling.", "The remaining notes are on the crystal's structure and ground state.", "The gap in r²SCAN is typically 20 to 30% too narrow, by our tests."], "caution": "Some of these results are doubtful; see the notes after them.", "structure": {"cell": {"a": 8.125, "b": 5.541, "c": 7.226, "beta": 91.38}, "sites": [["Ca", "2a", 0, 0, 0], ["Sn", "2c", 0, 0, 0.5], ["As", "4i", 0.3638, 0, 0.7288], ["O", "4i", 0.2466, 0, 0.5331], ["O", "4i", 0.2788, 0, 0.9328], ["O", "8j", 0.0157, 0.2465, 0.2842]], "relaxed_in": "r²SCAN", "starting_structure": "a calculated one, made by putting other elements into a structure from the Materials Project or the Crystallography Open Database and relaxing it with the learned potential PET-OMat", "slab": {"atoms": 120, "thickness_A": 19.5, "surface_cell": {"a": 8.66, "b": 9.83, "gamma": 101.0}}}, "values": {"surface_energy_J_per_m2": null, "ionisation_energy_eV": null, "electron_affinity_eV": null}, "ground_state": {"method": "r²SCAN", "program": "dft", "energy_above_hull_meV_per_atom": 36, "magnetic_order": "none"}, "notes_on_the_results": {"notes": ["More than 3.5 Å below the face, neighbouring atoms move 0.5 Å against each other as the slab relaxes, so it may no longer be a piece of this crystal. So its figures are unreliable, and none is given as a value."], "on_the_method": {"known_error": "None applies, since it gives no value."}}, "run_times": {"this_property": ["The learned potential PET-OMat, first guess at the structure, which DFT may not use (12 atoms): 9 s on 4 vCPUs (AMD EPYC).", "The learned potential PET-OMat, screening and relaxations of candidate slabs, 3 runs (at most 128 atoms): from 2.5 min (1 face) to 14 min (13 faces) on 16 vCPUs (AMD EPYC), summing to 20 min.", "r²SCAN relaxation in a fixed cell, 6 runs (cell with vacuum): from 24 s (48 atoms, 8 k-points, 6 steps) to 81 s (120 atoms, 4 k-points, 9 steps) on 16 vCPUs (AMD EPYC), summing to 4.2 min.", "r²SCAN single point, 10 runs: from 7 s (24 atoms, 63 k-points) to 93 s (120 atoms, 9 k-points, cell with vacuum) on 16 vCPUs (AMD EPYC), summing to 4.7 min.", "r²SCAN single point (12 atoms, 90 k-points): 13 s on 4 vCPUs (AMD EPYC).", "r²SCAN single point with band energies, 3 runs (cell with vacuum): from 66 s (72 atoms, 15 k-points, bands at 22 k-points) to 2.4 min (120 atoms, 9 k-points, bands at 17 k-points) on 16 vCPUs (AMD EPYC), summing to 4.8 min.", "r²SCAN single point with band energies, 2 runs (12 atoms, bands at 1 k-point): 7 s (32 k-points) and 8 s (48 k-points) on 4 vCPUs (AMD EPYC).", "HSE06 single point with band energies (12 atoms, 32 k-points, bands at 2 k-points): 24 s on 16 vCPUs (AMD EPYC).", "HSE06 single point, 2 runs (48 atoms, 6 k-points, cell with vacuum): 70 to 78 s each on 16 vCPUs (AMD EPYC).", "Together these used 9.9 vCPU-hours.", "These runs were for 3 cuts of its faces together."]}}